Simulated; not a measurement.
{"formula": "Ti2V2O7", "space_group": "P1", "property": "Bader charges", "method": {"name": "r²SCAN+U (U = 1.4 eV on Ti and 1 eV on V), with Bader's analysis of the density", "program": "our DFT code", "known_error": "In our tests on over 100 crystals, our DFT code's and VASP's mean charges of an element differed by 0.01 e in the median, and by about 0.3 e at most, in perchlorates, where our DFT code's match a calculation with all the electrons."}, "notes": ["Sites are numbered by element in the order of the structure's list, and are given only where an element's atoms differ by 0.05 e or more.", "A Bader charge is not an oxidation state: in a salt it's usually smaller, and in an alloy it also counts how the atoms share the space.", "Our own script averages the atoms' charges, and gives any maximum of the density on a bond between two like atoms of a non-metal or metalloid to those atoms.", "The remaining notes are on the crystal's structure and ground state.", "In our tests on oxides, the gap in r²SCAN with a U missed measured ones by 0.5 eV on average, and was about as often too wide as too narrow.", "r²SCAN+U can choose the wrong magnetic order, or give one to a crystal that really has none.", "With a U, an order of the d orbitals can distort a crystal far more than it really does."], "caution": "The crystal's structure or ground state is in some doubt; see the notes after the results.", "values": {"mean_charges_e": {"Ti": 2.31, "V": 1.95, "O": -1.22}, "charges_of_unlike_sites_e": {"O1": -1.2, "O2": -1.23, "O3": -1.29, "O4": -1.07, "O5": -1.3, "O6": -1.23, "O7": -1.21}, "mean_basin_volumes_Å3": {"Ti": 7.7, "V": 8.5, "O": 14.4}}, "structure": {"cell": {"a": 5.086, "b": 5.223, "c": 5.331, "alpha": 103.14, "beta": 103.51, "gamma": 92.72}, "sites": [["Ti", "1a", 0, 0, 0], ["Ti", "1a", 0.0188, 0.2503, 0.5436], ["V", "1a", 0.4654, 0.8149, 0.5677], ["V", "1a", 0.5639, 0.4347, 0.9595], ["O", "1a", 0.1564, 0.9667, 0.3453], ["O", "1a", 0.2721, 0.5358, 0.6795], ["O", "1a", 0.2752, 0.1013, 0.8558], ["O", "1a", 0.5174, 0.6393, 0.2585], ["O", "1a", 0.7404, 0.1508, 0.6942], ["O", "1a", 0.7805, 0.699, 0.8377], ["O", "1a", 0.8527, 0.2796, 0.2024]], "relaxed_in": "r²SCAN+U (U = 1.4 eV on Ti and 1 eV on V)", "starting_structure": "a calculated one from the Alexandria database"}, "ground_state": {"method": "r²SCAN+U", "program": "our DFT code", "energy_above_hull_meV_per_atom": 86, "magnetic_order": "ferromagnetic", "kind_of_order_is_decided_in_this_method": false}, "notes_on_the_results": {"notes": ["The remaining notes are on the crystal's structure and ground state.", "The crystal's relaxation began in space group P-1 with 11 atoms in the primitive cell, and didn't keep that symmetry.", "The magnetic order is undecided, since the lowest states are too close to rank with confidence.", "The gap depends on the order: in r²SCAN+U and on the same k-points, another state, with opposed spins and no net moment, has a gap that is 0.15 eV wider."]}, "run_times": {"this_property": ["Our DFT code, r²SCAN+U single point with Bader charges (11 atoms, 336 k-points, spin-polarised): 73 s on 16 vCPUs (AMD EPYC)."]}}